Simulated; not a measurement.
{"title": "C₂H₅* + H* → C₂H₆(g), at two neighbouring top atoms (In–C₂H₅ and In–H) on otherwise H-covered InN(0001)", "sort": "recombinative desorption", "process": "epitaxy on InN from the vapour, or its doping, pretreatment or contamination", "equation": "C₂H₅* + H* → C₂H₆(g)", "surface": "H-covered InN(0001): the face that ends in In. Three top atoms in four bear H, except at the reacting site. The site is two neighbouring top atoms (In and In), of which the first bears C₂H₅ and the second H. In the equation, * marks a group on the surface.", "series": [{"series": "recombinative desorption, as the crystal changes (reaction: C₂H₅* + H* → C₂H₆(g); face: (0001); cover of the other sites: H; site: two neighbouring top atoms)", "what_changes": "the crystal", "here": "InN, at two neighbouring top atoms (In–C₂H₅ and In–H), with one top atom in four uncovered"}, {"series": "recombinative desorption, as the reaction changes (crystal: InN; face: (0001); cover of the other sites: H; site: two neighbouring top atoms)", "what_changes": "the reaction", "here": "C₂H₅* + H* → C₂H₆(g), at two neighbouring top atoms (In–C₂H₅ and In–H), with one top atom in four uncovered"}, {"series": "recombinative desorption, as the face changes (reaction: C₂H₅* + H* → C₂H₆(g); crystal: InN; cover of the other sites: H)", "what_changes": "the face", "here": "(0001), at two neighbouring top atoms (In–C₂H₅ and In–H), with one top atom in four uncovered"}], "method": {"slab": "The slab has 8 atomic layers, and was built at the bulk's r²SCAN+rVV10 lattice constants. Its lowest two layers are held, as is the underside's ending of H on three dangling bonds in four and BF₃ on the fourth. The top's reconstruction and cover were chosen, and weren't tested against others. For this record DFT relaxed all but the 45 held atoms of the slab's 132 (In₄₈B₃C₂H₂₂N₄₈F₉), in a periodic cell of 12.25 by 12.25 Å at 120° (1.30 nm²) that is 27.5 Å high.", "dft": "Plane-wave PAW DFT in our DFT code, with a cutoff of 570 eV (around which the plane waves fade out), a 2×2 mesh of k-points shifted from Γ by 0.5 and 0.5 of a step, Gaussian smearing of 0.02 eV and a dipole correction. Each gas is one molecule in a box, at the same cutoff. Structures were converged on r²SCAN+rVV10's own forces, to 0.03 eV/Å unless a doubt says otherwise, by our optimiser, in which a learned potential only chooses the next point. Each energy is then a single point with a search for lower electronic states, magnetic ones included. The values in HSE06-D3(BJ), rev-vdW-DF2 and RPBE are such single points on r²SCAN+rVV10's structures, and not those methods' own minima or saddles. RPBE has no dispersion term, so can put a state that dispersion binds, as it does a large adsorbed molecule, far too high.", "search": "Paths were searched with the potential PET-MAD (PET-MAD-S 1.6, learned from r²SCAN without spin), with D3(BJ) added. From 1 choice of reacting atoms it relaxed 112 poses with the bonds half made, tried to climb from 16 of them to saddles, and drove the bonds from 10 other starts, and found 11 paths, repeats included. 4 of the lowest paths were then tried in DFT. The record gives one that runs downhill from the gas if there is one, and otherwise the lowest, preferring those without side reactions. Each saddle has a negative curvature in DFT, and was followed down on both sides. A lower path, or another reaction altogether, may exist.", "zero_point_terms": "They are harmonic, from the vibrations of 15 atoms at and around the reacting bonds, with all the others held. Each is for r²SCAN+rVV10's own states, and needn't suit a method whose value is between others.", "warnings": "The optimiser's points go through the program's interface for dynamics, which can warn of a trajectory's energy whenever the search jumps to an unrelated structure. A real change of electronic state at a given structure shows against its single point, and is then listed as a doubt."}, "known_errors": ["This sort of step missed our check against measurements. Against 6 measured barriers to the desorption of H₂ from Si, Ge and diamond, and of HCl and HBr from Ge, with zero-point terms added and the lowest of our mechanisms for each, r²SCAN+rVV10 was off by 0.33 eV on average (15% of their mean size), and too high in 4. On the same structures the error was 0.34 eV (15%) in HSE06-D3(BJ), 0.43 eV (19%) in rev-vdW-DF2, 0.49 eV (21%) in RPBE. Of 8 differences over 0.3 eV between those cases, r²SCAN+rVV10 had the right sign in 8, and was off by 0.63 eV (39%) on average. Most of the references rest on desorption peaks with an assumed prefactor, and are uncertain by about 15%. The largest misses, on diamond, are each for one mechanism. ", "In 94 random steps of this kind, a second search with two to four times the tries found a path more than 0.1 eV lower, or one with no barrier, in 6, where barriers averaged 1.0 eV. Six slower ones hadn't ended, and neither search can find a mechanism that wasn't among its routes.", "On our structures, mostly of non-metals, VASP's single points repeated 133 of r²SCAN+rVV10's barriers to 0.008 eV on average (1% of their mean size), and 159 reaction energies to 0.012 eV (1%). A finer k-mesh moved such values by under 0.01 eV on average (under 1%), and by 0.17 eV at most.", "Energies are electronic ones, extrapolated to no smearing, with no zero-point, thermal or entropy terms and no spin–orbit coupling. They hold for this slab and coverage, and the slab's size wasn't varied for this case."], "doubts": ["Some of these results are doubtful; see the notes after them."], "reacting_bonds": {"site_and_mechanism": "the two groups join and leave", "bonds_to_form": ["C126–H125"], "bonds_to_break": ["In6–C126", "In3–H125"]}, "outcome": "One saddle was found on the path.", "values": [{"quantity": "barrier", "definition": "The energy of the saddle less that of the surface before the step.", "eV": {"r²SCAN+rVV10": 1.74, "HSE06-D3(BJ)": 1.87, "rev-vdW-DF2": 1.58, "RPBE": 1.63}, "agreement": "The slab's 3 methods with dispersion span 0.29 eV, or 17% of r²SCAN+rVV10's value.", "zero_point_term_to_add_eV": {"r²SCAN+rVV10": -0.07}}, {"quantity": "reverse barrier", "definition": "The energy of the saddle less that of the path's end.", "eV": {"r²SCAN+rVV10": 1.63, "HSE06-D3(BJ)": 1.66, "rev-vdW-DF2": 1.62, "RPBE": 1.73}, "agreement": "The slab's 3 methods with dispersion span 0.04 eV, or 2% of r²SCAN+rVV10's value.", "zero_point_term_to_add_eV": {"r²SCAN+rVV10": -0.17}}, {"quantity": "reaction energy", "definition": "The energy of the products apart less that of the surface before the step. It's negative where the step releases energy. The surface after is the lowest of 2 relaxed forms.", "eV": {"r²SCAN+rVV10": 0.54, "HSE06-D3(BJ)": 0.72, "rev-vdW-DF2": 0.25, "RPBE": -0.31}, "agreement": "The slab's 3 methods with dispersion agree on the sign, and span 0.47 eV, or 87% of r²SCAN+rVV10's value. RPBE, without dispersion, has the opposite sign to r²SCAN+rVV10.", "zero_point_term_to_add_eV": {"r²SCAN+rVV10": 0.1}}, {"quantity": "reaction energy before anything leaves", "definition": "The energy of the path's end less that of the surface before the step.", "eV": {"r²SCAN+rVV10": 0.11, "HSE06-D3(BJ)": 0.22, "rev-vdW-DF2": -0.04, "RPBE": -0.1}, "agreement": "The slab's 3 methods with dispersion disagree on the sign, and span 0.26 eV, or 236% of r²SCAN+rVV10's value. RPBE, without dispersion, has the opposite sign to r²SCAN+rVV10.", "zero_point_term_to_add_eV": {"r²SCAN+rVV10": 0.1}}, {"quantity": "desorption energy of what leaves", "definition": "The energy of the products apart less that of the path's end. It includes the surface's relaxation afterwards, and no barrier to it was searched for.", "eV": {"r²SCAN+rVV10": 0.43, "HSE06-D3(BJ)": 0.5, "rev-vdW-DF2": 0.29, "RPBE": -0.21}, "agreement": "The slab's 3 methods with dispersion agree on the sign, and span 0.21 eV, or 49% of r²SCAN+rVV10's value. RPBE, without dispersion, has the opposite sign to r²SCAN+rVV10.", "zero_point_term_to_add_eV": {"r²SCAN+rVV10": 0.0}}], "rate_constants": {"about": "log₁₀ of rates in s⁻¹ over one saddle at one site, by harmonic transition-state theory. Each takes its method's energies, and r²SCAN+rVV10's quantum vibrations of the atoms that the zero-point terms cover, with those under 50 cm⁻¹ raised to that. The spread is that of the methods with dispersion. It isn't the whole error, since tunnelling, other paths, anharmonic motion and the other atoms' entropy are left out. None is given where a barrier is too low for the theory, or from a molecule that the method binds by under 3kT. They haven't been checked against measurements, and aren't rates of growth or etching.", "tables": [{"of": "From the surface before the step over the saddle.", "rates": [{"celsius": 400, "log10_per_second": {"r²SCAN+rVV10": 0.4, "HSE06-D3(BJ)": -0.6, "rev-vdW-DF2": 1.6, "RPBE": 1.3}, "spread_in_decades": 2.2}, {"celsius": 550, "log10_per_second": {"r²SCAN+rVV10": 2.8, "HSE06-D3(BJ)": 2.0, "rev-vdW-DF2": 3.7, "RPBE": 3.5}, "spread_in_decades": 1.7}, {"celsius": 700, "log10_per_second": {"r²SCAN+rVV10": 4.4, "HSE06-D3(BJ)": 3.7, "rev-vdW-DF2": 5.2, "RPBE": 5.0}, "spread_in_decades": 1.5}]}, {"of": "Backwards from the path's end over the saddle. The molecule can desorb instead, so this doesn't rank gases by how readily they react.", "rates": [{"celsius": 400, "log10_per_second": {"r²SCAN+rVV10": 0.1, "HSE06-D3(BJ)": -0.1, "rev-vdW-DF2": 0.2, "RPBE": null}, "spread_in_decades": 0.3}, {"celsius": 550, "log10_per_second": {"r²SCAN+rVV10": 2.1, "HSE06-D3(BJ)": 1.9, "rev-vdW-DF2": 2.2, "RPBE": null}, "spread_in_decades": 0.3}, {"celsius": 700, "log10_per_second": {"r²SCAN+rVV10": 3.5, "HSE06-D3(BJ)": 3.4, "rev-vdW-DF2": 3.6, "RPBE": null}, "spread_in_decades": 0.2}]}]}, "notes": ["In HSE06-D3(BJ) the total moment of the path's end doesn't fit the number of electrons, since levels are partly filled over the k-points. A state with a gap may lie lower in that method."], "states": {"about": "All of these are r²SCAN+rVV10's, unless a key names another method. An atom's number is its place in the cell, and a bonded neighbour is any atom within about 1.3 times the sum of the covalent radii, which at a saddle can be a mere contact. Energies count from the surface before the step, with any arriving gas far away. An imaginary wavenumber is from DFT's curvature along a direction that the optimiser's model gave, so its size is a lower limit. Atoms' moments are Hirshfeld's. A slab's gap and edges are those of the whole thin slab at its k-points, surface states and underside included, so they aren't the material's own. Those points omit Γ, so they can overstate even the slab's gap, and serve only to compare states. Where a molecule has no bound empty level, its LUMO is a state of its box. The dipole is the whole cell's, and is positive where its positive end is on top.", "in_order": [{"state": "the surface before the step", "is": "a minimum", "energy_eV": 0.0, "lengths_Å": {"C126–H125": 3.4, "In6–C126": 2.2, "In3–H125": 1.73}, "bonded_neighbours_Å": {"In3": "H125 1.73, N17 2.18, N15 2.20, N13 2.20", "In6": "C126 2.20, N17 2.20, N20 2.20, N16 2.21", "H125": "In3 1.73", "C126": "H131 1.09, H132 1.09, C127 1.53, In6 2.20"}, "bader_charges_e": {"In3": 1.4, "In6": 1.42, "H125": -0.35, "C126": -0.31}, "gap_eV": {"r²SCAN+rVV10": 1.36, "HSE06-D3(BJ)": 1.98}, "band_edges_from_the_vacuum_eV": {"r²SCAN+rVV10": {"highest_filled": -6.34, "lowest_empty": -4.98}, "HSE06-D3(BJ)": {"highest_filled": -6.8, "lowest_empty": -4.82}}, "dipole_e_Å": 0.97}, {"state": "the path's start", "is": "a minimum", "energy_eV": 0.0, "lengths_Å": {"C126–H125": 3.38, "In6–C126": 2.2, "In3–H125": 1.73}}, {"state": "the saddle", "is": "a saddle", "energy_eV": 1.74, "lengths_Å": {"C126–H125": 1.57, "In6–C126": 2.4, "In3–H125": 1.97}, "angles_deg": {"In6–C126–H125": 69, "In3–H125–C126": 171}, "imaginary_wavenumber_per_cm": 1298, "bonded_neighbours_Å": {"In3": "H125 1.97, N15 2.22, N13 2.25, N17 2.26", "In6": "N17 2.14, N16 2.17, N20 2.19, C126 2.40", "H125": "In3 1.97", "C126": "H132 1.09, H131 1.11, C127 1.52, In6 2.40"}, "bader_charges_e": {"In3": 1.05, "In6": 1.51, "H125": -0.05, "C126": -0.32}, "gap_eV": {"r²SCAN+rVV10": 0.32, "HSE06-D3(BJ)": 0.58}, "dipole_e_Å": 1.16}, {"state": "the path's end", "is": "a minimum", "energy_eV": 0.11, "lengths_Å": {"C126–H125": 1.1, "In6–C126": 3.05, "In3–H125": 3.36}, "bonded_neighbours_Å": {"In3": "N15 2.20, N13 2.20, N17 2.21", "In6": "N17 2.10, N16 2.11, N20 2.11", "H125": "C126 1.10", "C126": "H132 1.09, H131 1.10, H125 1.10, C127 1.52"}, "bader_charges_e": {"In3": 1.06, "In6": 1.49, "H125": -0.04, "C126": 0.01}, "moments_muB": {"cell": 1.0, "In3": 0.47}, "gap_eV": {"r²SCAN+rVV10": 0.0, "HSE06-D3(BJ)": 0.0}, "dipole_e_Å": 1.41}, {"state": "the surface after the step", "is": "a minimum", "bonded_neighbours_Å": {"In3": "N15 2.20, N13 2.20, N17 2.21", "In6": "N17 2.10, N16 2.11, N20 2.11"}, "bader_charges_e": {"In3": 1.07, "In6": 1.44}, "moments_muB": {"cell": 1.0, "In3": 0.47}, "gap_eV": {"r²SCAN+rVV10": 0.0, "HSE06-D3(BJ)": 0.19}, "band_edges_from_the_vacuum_eV": {"HSE06-D3(BJ)": {"highest_filled": -4.63, "lowest_empty": -4.44}}, "dipole_e_Å": 1.16}, {"state": "the leaving gas", "is": "a molecule of C₂H₆", "lengths_Å": {"C126–H125": 1.09}, "bonded_neighbours_Å": {"H125": "C126 1.09", "C126": "H125 1.09, H132 1.09, H131 1.09, C127 1.52"}, "bader_charges_e": {"H125": -0.02, "C126": 0.06}, "homo_lumo_gap_eV": {"r²SCAN+rVV10": 8.36, "HSE06-D3(BJ)": 8.75}}]}, "structures": {"about": "Positions in Å of the reacting groups and the atoms that hold them, with the vacuum along +z. The slab is periodic in its plane, so two bonded atoms may be printed a cell apart. The minima and saddles are r²SCAN+rVV10's.", "the path's start": "In3 1.01 1.80 17.38; In6 4.07 3.50 17.42; N13 2.01 0.01 16.57; N15 -1.02 1.73 16.55; N16 5.15 1.79 16.52; N17 2.04 3.54 16.57; N20 5.11 5.26 16.60; H125 0.88 1.84 19.11; C126 4.04 2.95 19.55; C127 4.04 1.44 19.76; H128 4.01 1.18 20.83; H129 3.16 0.96 19.33; H130 4.96 0.98 19.38; H131 4.90 3.41 20.03; H132 3.14 3.40 19.98", "the saddle": "In3 1.08 1.82 17.51; In6 3.98 3.47 17.25; N13 1.99 -0.01 16.56; N15 -0.96 1.73 16.62; N16 5.13 1.78 16.54; N17 2.00 3.60 16.46; N20 5.10 5.24 16.63; H125 2.51 2.43 18.73; C126 3.80 2.78 19.54; C127 4.07 1.34 19.94; H128 4.46 1.27 20.96; H129 3.17 0.73 19.89; H130 4.86 0.89 19.32; H131 4.75 3.35 19.61; H132 3.13 3.30 20.23", "the path's end": "In3 1.01 1.77 17.40; In6 4.07 3.53 16.94; N13 2.00 -0.02 16.57; N15 -1.02 1.73 16.58; N16 5.16 1.76 16.56; N17 2.00 3.55 16.56; N20 5.15 5.31 16.58; H125 3.21 3.35 19.39; C126 4.10 3.07 19.96; C127 4.10 1.59 20.30; H128 4.96 1.32 20.91; H129 3.18 1.30 20.82; H130 4.15 0.97 19.39; H131 5.02 3.35 19.42; H132 4.09 3.69 20.86"}, "notes_on_the_results": {"doubts": ["In the path's end and the surface after the step the total moment doesn't fit the number of electrons, since levels are partly filled. That is no true spin state of one reacting site.", "The program warned of the electronic state or energy of the path's end (unconfirmed state).", "The program warned of the electronic state or energy of the surface after the step (changed spin)."]}, "run_times": ["relaxations with the learned potential PET-MAD and D3(BJ) (132 atoms): 38 s on 8 vCPUs (AMD EPYC).", "search for the step's paths with the learned potential PET-MAD and D3(BJ) (132 atoms): 2,292 s on 16 vCPUs (AMD EPYC).", "r²SCAN+rVV10 relaxation in our DFT code, with the learned potential PET-MAD choosing the steps, 4 runs (124 to 132 atoms): 118 to 1,999 s each on 16 vCPUs (AMD EPYC, Intel Xeon).", "r²SCAN+rVV10 single point in our DFT code, with a search for lower electronic states, 7 runs (124 to 132 atoms): 267 to 1,413 s each on 16 vCPUs (AMD EPYC, AMD EPYC 9755, Intel Xeon).", "r²SCAN+rVV10 search for saddles and their ends in our DFT code, with the learned potential PET-MAD choosing the steps (132 atoms): 4,730 s on 16 vCPUs (AMD EPYC).", "r²SCAN+rVV10 relaxation of a molecule in our DFT code, with the learned potential PET-MAD choosing the steps (8 atoms): 18 s on 8 vCPUs (AMD EPYC).", "r²SCAN+rVV10 single point of a molecule in our DFT code, with a search for lower electronic states (8 atoms): 45 s on 8 vCPUs (AMD EPYC 9755).", "rev-vdW-DF2 single point of a molecule in our DFT code, with a search for lower electronic states (8 atoms): 23 s on 8 vCPUs (AMD EPYC).", "RPBE single point of a molecule in our DFT code, with a search for lower electronic states (8 atoms): 9 s on 8 vCPUs (AMD EPYC 9755).", "HSE06-D3(BJ) single point of a molecule in our DFT code, with a search for lower electronic states (8 atoms): 23 s on 8 vCPUs (AMD EPYC 9755).", "rev-vdW-DF2 single point in our DFT code, with a search for lower electronic states (132 atoms): 257 s on 16 vCPUs (Intel Xeon).", "RPBE single point in our DFT code, with a search for lower electronic states (132 atoms): 202 s on 16 vCPUs (AMD EPYC 9755).", "HSE06-D3(BJ) single point in our DFT code, with a search for lower electronic states (132 atoms): 30 s on one H100.", "rev-vdW-DF2 single points on 3 structures in our DFT code, with a search for lower electronic states (132 atoms): 677 s on 16 vCPUs (Intel Xeon).", "RPBE single points on 3 structures in our DFT code, with a search for lower electronic states (132 atoms): 1,351 s on 16 vCPUs (AMD EPYC 9755).", "HSE06-D3(BJ) single points on 3 structures in our DFT code, with a search for lower electronic states (132 atoms): 178 s on one H100.", "r²SCAN+rVV10 force constants by finite differences in our DFT code, 4 runs (124 to 132 atoms): 1,930 to 15,562 s each on 16 vCPUs (AMD EPYC, Intel Xeon Platinum 8375C).", "r²SCAN+rVV10 force constants by finite differences in our DFT code (8 atoms): 189 s on 8 vCPUs (AMD EPYC 9755)."]}